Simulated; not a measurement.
{"formula": "Li2LaAlO4", "space_group": "I-42m", "property": "spin–orbit splittings at the band edges", "method": {"name": "r²SCAN with spin–orbit coupling", "program": "dft", "known_error": "In our tests on 11 semiconductors with no atom heavier than tellurium, r²SCAN's split-off energies were typically 5% under the measured ones (in Carrier and Wei, arXiv:cond-mat/0403409), while its gaps are usually too narrow, and its spin splittings have had only one test against measurement (Sakano et al., arXiv:1205.3005)."}, "notes": ["The bands, and so the gap, were made self-consistent with spin–orbit coupling, with no atom moved.", "Coordinates of k are in the reciprocal axes of the conventional cell.", "The remaining notes are on the crystal's structure and ground state.", "The gap in r²SCAN is typically 20 to 30% too narrow, by our tests."], "structure": {"cell": {"a": 5.196, "c": 6.659}, "sites": [["Li", "4d", 0, 0.5, 0.25], ["La", "2a", 0, 0, 0], ["Al", "2b", 0, 0, 0.5], ["O", "8i", 0.1988, 0.1988, 0.3491]], "relaxed_in": "r²SCAN", "starting_structure": "a calculated one from the Alexandria database"}, "values": {"r²SCAN_gap_without_the_coupling_eV": 5.3, "r²SCAN_gap_with_the_coupling_eV": 5.31, "valence_top_at": "zone-boundary point k = (0, 0, 1)", "conduction_bottom_at": "Γ", "valence_spin_splitting_meV": 0, "valence_spin_splitting_coefficient_α_eV_Å": "under 0.05", "conduction_spin_splitting_meV": 0, "conduction_spin_splitting_coefficient_α_eV_Å": "under 0.05"}, "ground_state": {"method": "r²SCAN", "program": "dft", "energy_above_hull_meV_per_atom": 23, "magnetic_order": "none"}, "notes_on_the_results": {"notes": ["Without the coupling, neither edge is a threefold level that lies clear of the other bands, so no split-off energy is given.", "Spins at the valence edge: the band's two branches lie within 1 meV of each other. Near the zone-boundary point k = (0, 0, 1) they have no splitting that is linear in k, or one with a coefficient under 0.05 eV Å. The fit gives about 0.016, which is too small to be resolved here.", "Spins at the conduction edge: the band's two branches lie within 1 meV of each other. Near Γ they have no splitting that is linear in k, or one with a coefficient under 0.05 eV Å. The fit gives about 0.017, which is too small to be resolved here."]}, "run_times": {"this_property": ["r²SCAN+SOC single point with band energies (8 atoms, 5×5×5 k-mesh, with a search for the band edges over many further k-points): 15 s on 16 vCPUs (Intel Xeon)."]}}